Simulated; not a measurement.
{"formula": "Rb2MgV3F12", "space_group": "C2/m", "property": "orbital make-up of the electronic states", "method": {"name": "r²SCAN+U (U = 1 eV on V), with Löwdin's projections of the states", "program": "our DFT code", "known_error": "In our tests on eleven compounds of Cr to Ni, VASP's U, which acts on other orbitals than our DFT code's, gave the d states 1 to 9 points more of the valence edge, in one made the lowest empty state another band's, and moved the d states' centre up by up to 0.4 eV and the anion's p down by up to 0.6 in the five where those were compared, while another choice of orbitals often changes a share by 10 to 60% of itself."}, "notes": ["Our DFT code projects the states on free atoms' orbitals, made orthogonal by Löwdin's method, and our own script averages over energy, so counts and shares are approximate.", "A shell's centre is the mean energy of the middle 80% of its filled states, over all its element's atoms, and its marks are the means around their 10% and 90% points. Its count includes its share of the bonds, so a formally empty shell has one too.", "What a shell has below the lowest energy that is counted, as in the 2s bands of N, O and F, is left out, so its count can be short.", "Energies are from the Fermi level, and states are counted down to −12 eV, or −17 for Rb 4p. A shell may have gaps between its marks, so its centre is a mean and needn't be a level. Weight in a distant band can pull a mark far out, and the centre too.", "The U lowers the filled states of the shell that it acts on and raises the empty ones, so these figures depend on its size.", "Densities of states are of both spins, and are converged to about 5%, except beside narrow peaks and in dips. Those at the Fermi level are averaged over about 0.1 eV, so beside a steep edge they take in its tail.", "The empty d shell of Rb isn't projected on, though those of Ca, Sr and Ba are. So the other atoms' figures take in part of that weight, and can read up to about a fifth higher than they would beside one of those three.", "The rest of the states lies in shells that aren't named, such as most elements' outer s, or in no orbital, as between the atoms. Most metals' empty p shells aren't projected on, so their neighbours' counts and shares take in part of that weight.", "These states are calculated without spin–orbit coupling, which would split Rb 4p.", "The remaining notes are on the crystal's structure and ground state.", "r²SCAN+U can choose the wrong magnetic order, or give one to a crystal that really has none.", "With a U, an order of the d orbitals can distort a crystal far more than it really does."], "caution": "The crystal's structure or ground state is in some doubt; see the notes after the results.", "structure": {"cell": {"a": 12.617, "b": 7.297, "c": 7.313, "beta": 124.45}, "sites": [["Rb", "4i", 0.3711, 0, 0.6368], ["Mg", "2a", 0, 0, 0], ["V", "2c", 0, 0, 0.5], ["V", "4e", 0.25, 0.25, 0], ["F", "4i", 0.064, 0, 0.3176], ["F", "4i", 0.3218, 0, 0.0793], ["F", "8j", 0.1244, 0.1933, 0.6738], ["F", "8j", 0.1255, 0.196, 0.0748]], "relaxed_in": "r²SCAN+U (U = 1 eV on V)", "starting_structure": "a calculated one from the Alexandria database"}, "values": {"filled_shells": {"Rb 4p": {"electrons_per_atom": 6.0, "centre_eV": -12.15, "lower_mark_eV": -12.2, "upper_mark_eV": -12.1}, "V 3d": {"electrons_per_atom": 3.1, "centre_eV": -2.92, "lower_mark_eV": -7.7, "upper_mark_eV": -0.5}, "F 2p": {"electrons_per_atom": 5.7, "centre_eV": -6.44, "lower_mark_eV": -7.8, "upper_mark_eV": -5.3}}, "mean_states_per_eV_per_atom_in_ranges_from_the_fermi_level": {"−1.5 to 0 eV": 0.18, "−0.3 to 0 eV": 0.18, "0 to 0.3 eV": 0.37, "0 to 1.5 eV": 0.075}, "shares_at_the_fermi_level_percent": {"V 3d": 88, "F 2p": 11, "the rest": 1}}, "ground_state": {"method": "r²SCAN+U", "program": "our DFT code", "energy_above_hull_meV_per_atom": 9, "magnetic_order": "ferromagnetic", "kind_of_order_is_decided_in_this_method": false}, "notes_on_the_results": {"notes": ["Within 1.5 eV of the Fermi level the density of states, per eV and atom and averaged over about 0.1 eV, is highest (0.70) at −0.90 eV. It stays above half of that from −1.08 to −0.78 eV. Unaveraged, it is under 0.002, as in a gap or a very light band, from about +0.32 to +1.48 eV.", "The remaining notes are on the crystal's structure and ground state.", "The crystal's structure is within 0.1 Å of space group R-3m.", "The crystal's relaxation began in space group R-3m with 18 atoms in the primitive cell, and didn't keep that symmetry.", "The magnetic order is undecided, since an order that lay near or below parallel spins in rougher runs has no final run on this structure.", "The electrons with a U may settle in several states, and this is the lowest that a search found in this cell.", "The ground state's Fermi level lies about 0.2 eV above a gap of about 0.5 eV, with 1 electron between them for every 18 atoms, and about 0.3 eV below a gap of about 1.2 eV, with 2 holes between them for every 18 atoms.", "The crystal comes out as a metal with its U, which suits insulators: a U favours moments, and an order of charges or orbitals that would open a gap can be missed."]}, "run_times": {"this_property": ["Our DFT code, r²SCAN+U single point with density of states (18 atoms, 5×5×5 k-mesh, 11×11×11 k-mesh for the density of states, spin-polarised): 3.0 min on 16 vCPUs (Intel Xeon)."]}}